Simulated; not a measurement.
{"formula": "Sn2TeSe", "space_group": "R3m", "property": "band gap", "method": {"name": "HSE06, without phonons or spin–orbit coupling, but for the values that name the coupling", "program": "dft", "known_error": "In our tests HSE06 closed several narrow gaps, of up to 0.3 eV, and an optical one of 0.75 eV. A zero can also be false where the real crystal has a lower symmetry."}, "notes": ["The calculation keeps the crystal's symmetry, so it could miss a gap that needs orbitals or charges to order, or atoms to pair."], "caution": "The crystal's structure or ground state is in some doubt; see the notes after the results.", "values": {"band_gap_eV": 0.0, "band_gap_with_spin_orbit_eV": 0.0}, "structure": {"cell": {"a": 4.202, "c": 24.507}, "sites": [["Sn", "3a", 0, 0, 0], ["Sn", "3a", 0, 0, 0.1809], ["Te", "3a", 0, 0, 0.4027], ["Se", "3a", 0, 0, 0.5747]], "relaxed_in": "r²SCAN+rVV10", "starting_structure": "a calculated one from the Alexandria database"}, "ground_state": {"method": "r²SCAN+rVV10", "program": "dft", "energy_above_hull_meV_per_atom": 86, "band_gap_eV": 0.0, "band_gap_with_spin_orbit_eV": 0.0, "magnetic_order": "none"}, "notes_on_the_results": {"notes": ["The bands touch, cross or nearly do, so any gap is under 0.05 eV.", "The band edges aren't followed once the gap has closed, so how far the bands overlap or have crossed is unknown.", "When HSE06 is made self-consistent with spin–orbit coupling, any gap is still under 0.05 eV.", "The remaining notes are on the crystal's structure and ground state.", "Another structure of this formula, one from Alexandria in space group R-3m, lies 54 meV per atom below the crystal.", "The ground state's bands, in r²SCAN+rVV10, touch or overlap only slightly, and that functional can close a real gap."]}, "run_times": {"this_property": ["HSE06 single point with band energies (4 atoms, 196 k-points, bands at 6 k-points): 33 s on 16 vCPUs (AMD EPYC).", "HSE06+SOC single point with band energies (4 atoms, 196 k-points, bands at 2 k-points): 4.7 min on 16 vCPUs (AMD EPYC).", "Together these used 84 vCPU-minutes."]}}